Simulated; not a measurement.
{"formula": "Sc4C3", "space_group": "I-43d", "property": "point defect", "of": {"defect": "C vacancy"}, "method": {"name": "DD-RSH-CAM supercell at one k-point, with the atoms held where r²SCAN left them after a search in PBEsol, and corrected for its size", "program": "VASP 6.6.1, with our DFT code for the band gap and the permittivities, our DFT code for the step to the valence-band top, and pydefect 0.10.1 for the correction", "known_error": "Seven anion vacancies' levels were 0.2 eV from measured ones on average. Any check of this hybrid's levels against measurement, here or in the notes, used r²SCAN's step from the supercell's highest filled level to the valence-band top. None was repeated with the hybrid's own step, which is used here. That step is calculated in our DFT code, and is taken to be the same in VASP."}, "notes": ["The remaining notes are on the crystal's structure and ground state.", "In an intermetallic compound, boride, carbide or silicide of a transition metal, the gap in r²SCAN can be too wide as well as too narrow."], "caution": "Some of these results are doubtful; see the notes after them.", "values": {"host_band_gap_eV": 0.86, "stable_charges": [2, 1, 0], "further_charges_may_be_stable": true, "transition_levels": [{"charges": "+2/+1", "above_valence_band_eV": null, "below_conduction_band_eV": null}, {"charges": "+1/0", "above_valence_band_eV": null, "below_conduction_band_eV": null}]}, "structure": {"cell": {"a": 7.203}, "sites": [["Sc", "16c", 0.0491, 0.0491, 0.0491], ["C", "12a", 0.375, 0, 0.25]], "relaxed_in": "r²SCAN", "starting_structure": "a calculated one from the Materials Project"}, "ground_state": {"method": "r²SCAN", "program": "our DFT code", "energy_above_hull_meV_per_atom": 0, "magnetic_order": "none"}, "notes_on_the_results": {"notes": ["Charges from +4 to −2 were calculated, in a supercell of 56 atoms whose images lie 10.2 Å apart. There, at one mean-value k-point, away from Γ, VASP relaxed 14 defect structures with PBEsol, and then, with r²SCAN, the best at each charge that the defect held. A relaxation stops, often at its first step in the second functional, once it is predicted to gain under 4 meV more in the first or 8 meV in the second, and that gain is counted. One that runs out of steps may have up to 50 meV left. The size correction (after Kumagai and Oba) uses a static permittivity of 52.", "VASP then ran DD-RSH-CAM on five of the defect's structures and on the perfect cell, with the atoms held. Those are the states that were stable in r²SCAN or might become so, and the hybrid hasn't tested any other charge. The valence-band top is the perfect cell's highest level, moved by DD-RSH-CAM's own step from its k-point to the true top, and the gap of 0.9 eV is DD-RSH-CAM's by our DFT code. The step from the perfect cell's highest filled level to the valence-band top is 0.72 eV, by two DD-RSH-CAM runs in our DFT code on r²SCAN's structures: the perfect supercell at its one k-point, and the crystal's own cell on a k-mesh. Having only one k-point shifts that level, usually downwards through the exact exchange, and counting the step from it cancels that error. DD-RSH-CAM's share of exact exchange falls from 100% at short range to 6% at long range, which is the inverse of the crystal's electronic permittivity, and is half way between at 0.3 Å.", "A carrier is widely spread in the hybrid. In so small a cell its exchange with itself and the size correction then make its level too deep, so that isn't settled.", "A charge of −1 isn't counted, since its last carriers are probably the band's own, which only so small a cell holds near the defect.", "As the Fermi level rises through the gap, the defect's charge seems to go from +2 to +1, then 0, then −1. (+2/+1) isn't settled, and came out 0.46 eV above the valence-band top and 0.40 eV below the conduction-band bottom. (+1/0) isn't settled, and came out 0.59 eV above the valence-band top and 0.28 eV below the conduction-band bottom. (0/−1) isn't settled, and came out 0.83 eV above the valence-band top and 0.03 eV below the conduction-band bottom.", "Counting from the valence-band top, the study from r²SCAN's energies, in HSE06's gap of 1.0 eV, has (+2/+1) at 0.74 eV; (+1/0) at 0.88 eV. That puts (+2/+1) 0.27 eV and (+1/0) 0.13 eV below HSE06's conduction-band bottom. Not all of that study's levels are settled.", "At a charge of +2, its 4 nearest Sc (at first 2.25 Å away) move about 0.1 Å outwards. At a charge of +1, with one unpaired electron and 64% of the atoms' spin on eight Sc, its 4 nearest Sc (at first 2.25 Å away) move about 0.05 Å outwards. At a charge of 0, its 4 nearest Sc (at first 2.25 Å away) move about 0.05 Å inwards. At a charge of −1, with one unpaired electron and 46% of the atoms' spin on six Sc, its 4 nearest Sc (at first 2.25 Å away) move about 0.05 Å inwards.", "At a charge of +1, 0 and −1 a carrier has a wide orbital, which in so small a cell gains up to 0.13 eV too much by exchange with itself, so it may be bound that much less."]}, "run_times": {"this_property": ["Our DFT code, r²SCAN DFPT permittivity and Born charges with their ground state (14 atoms, 6×6×6 k-mesh, 10×10×10 k-mesh for the density and further k-points of its own for the field's response): 34 s on 16 vCPUs (AMD EPYC).", "Our DFT code, RPA@r²SCAN dielectric matrix at one q-point with its ground state (14 atoms, 2×2×2 k-mesh, 780 empty bands, 150 eV screening cutoff): 13 s on 16 vCPUs (Intel Xeon).", "Our DFT code, DD-RSH-CAM single point (14 atoms, 5×5×5 k-mesh): 49 s on 16 vCPUs (Intel Xeon).", "Our DFT code, DD-RSH-CAM's screened stand-in single point with band energies (14 atoms, 5×5×5 k-mesh, bands at 2 k-points): 77 s on 16 vCPUs (AMD EPYC).", "Our DFT code, r²SCAN single point (14 atoms, 4×4×4 k-mesh): 8 s on 4 vCPUs (AMD EPYC).", "Our DFT code, HSE06 single point with band energies (14 atoms, 5×5×5 k-mesh, bands at 2 k-points): 63 s on 16 vCPUs (AMD EPYC).", "Our DFT code, r²SCAN single point with band energies (14 atoms, 5×5×5 k-mesh, bands at 4 k-points): 8 s on 4 vCPUs (AMD EPYC).", "Our DFT code, r²SCAN DFPT Γ-point phonons, permittivity and Born charges with their ground state (14 atoms, 6×6×6 k-mesh, 10×10×10 k-mesh for the density and further k-points of its own for the field's response): 57 s on 16 vCPUs (AMD EPYC).", "pydefect, finite-size charge corrections, 20 runs: 2 to 3 s each on 4 vCPUs (AMD EPYC), summing to 50 s.", "Our DFT code, DD-RSH-CAM single point of the perfect supercell for the step to the valence-band top (56 atoms, 1 k-point): 10 s on 16 vCPUs (Intel Xeon).", "Our DFT code, DD-RSH-CAM single point with band edges for the step to the valence-band top (14 atoms, 125 k-points): 21 s on 16 vCPUs (Intel Xeon).", "Its runs, timed or not, include those on the perfect crystal, and the semilocal search for the defect's structures."]}}